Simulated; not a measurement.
{"formula": "Sr2Al7Ge", "space_group": "P4mm", "property": "orbital make-up of the electronic states", "method": {"name": "r²SCAN, with Löwdin's projections of the states", "program": "our DFT code", "known_error": "In our tests on 61 crystals, our DFT code and VASP agreed within 0.05 eV on a centre and 1 point on a share nine times in ten, but another choice of orbitals often changes a share by 10 to 60% of itself, and typically moves a centre by 0.1 eV, or by 0.3 for an early metal's d and 0.7 for a metal's p."}, "notes": ["Our DFT code projects the states on free atoms' orbitals, made orthogonal by Löwdin's method, and our own script averages over energy, so counts and shares are approximate.", "A shell's centre is the mean energy of the middle 80% of its filled states, over all its element's atoms, and its marks are the means around their 10% and 90% points. Its count includes its share of the bonds, so a formally empty shell has one too.", "Energies are from the Fermi level, and states are counted down to −17 eV. A shell may have gaps between its marks, so its centre is a mean and needn't be a level. Weight in a distant band can pull a mark far out, and the centre too.", "Densities of states are of both spins, and are converged to about 5%, except beside narrow peaks and in dips. Those at the Fermi level are averaged over about 0.1 eV, so beside a steep edge they take in its tail.", "The rest of the states lies in shells that aren't named, such as most elements' outer s, or in no orbital, as between the atoms. Most metals' empty p shells aren't projected on, so their neighbours' counts and shares take in part of that weight.", "The empty d shell of Sr is projected on for the shares, and not for the counts.", "The d shell of Sr is wide enough to take in part of the neighbours' states, so its weight at the Fermi level can be too high."], "values": {"filled_shells": {"Al 3p": {"electrons_per_atom": 2.3, "centre_eV": -3.47, "lower_mark_eV": -7.7, "upper_mark_eV": -1.0}, "Ge 4s": {"electrons_per_atom": 1.4, "centre_eV": -9.27, "lower_mark_eV": -10.9, "upper_mark_eV": -3.5}, "Ge 4p": {"electrons_per_atom": 3.2, "centre_eV": -3.64, "lower_mark_eV": -6.6, "upper_mark_eV": -1.3}}, "states_at_the_fermi_level_per_eV_per_atom": 0.31, "mean_states_per_eV_per_atom_in_ranges_from_the_fermi_level": {"−1.5 to 0 eV": 0.27, "−0.3 to 0 eV": 0.21, "0 to 0.3 eV": 0.38, "0 to 1.5 eV": 0.47}, "shares_at_the_fermi_level_percent": {"Al 3p": 47, "Sr 4d": 21, "Ge 4s": 5, "Ge 4p": 4, "the rest": 24}, "states_at_the_fermi_level_per_eV_per_atom_of_its_element": {"Sr 4d": 0.32, "Al 3p": 0.21, "Ge 4s": 0.14, "Ge 4p": 0.14}}, "structure": {"cell": {"a": 4.482, "c": 10.954}, "sites": [["Sr", "1a", 0, 0, 0], ["Sr", "1b", 0.5, 0.5, 0.4976], ["Al", "1a", 0, 0, 0.3822], ["Al", "1a", 0, 0, 0.6229], ["Al", "1b", 0.5, 0.5, 0.1162], ["Al", "2c", 0.5, 0, 0.2483], ["Al", "2c", 0.5, 0, 0.752], ["Ge", "1b", 0.5, 0.5, 0.8829]], "relaxed_in": "r²SCAN", "starting_structure": "a calculated one from the Materials Project"}, "ground_state": {"method": "r²SCAN", "program": "our DFT code", "energy_above_hull_meV_per_atom": 34, "magnetic_order": "none"}, "notes_on_the_results": {"notes": ["Within 1.5 eV of the Fermi level the density of states, per eV and atom and averaged over about 0.1 eV, is highest (0.79) at the upper end of that range. Within 1.5 eV of the Fermi level it is lowest (0.18) at −0.25 eV."]}, "run_times": {"this_property": ["Our DFT code, r²SCAN single point with density of states, 2 runs (10 atoms, 256 k-points, 1,350-point k-mesh for the density of states): 22 to 23 s each on 16 vCPUs.", "Of these, the runs added for the analysis of the shells (methods run: r²SCAN) used 5.9 vCPU-minutes.", "Of these, the runs added for the analysis of the Fermi level (methods run: r²SCAN) used 6.1 vCPU-minutes.", "A calculation may also rest on runs that weren't added for it."]}}